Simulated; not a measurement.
{"what": "the Si 2p and Ge 2p XPS lines at a defect", "defect": "interstitial H", "place": "0.0 Å into the Si from interface 1, the (001) interface of Si₀.₅Ge₀.₅ under Si", "stack": "Si₀.₅Ge₀.₅ on Si(001)", "series": ["XPS lines: interstitial H beside site 125 in a stack of Si₀.₇₅Ge₀.₂₅ on Si(001), and in stacks of the same bonding, by the alloy's share of Ge"], "model": "The clean cell has 240 atoms and is 12.2 × 12.2 Å in the plane. It repeats 17 Å of Si₀.₅Ge₀.₅ and 16 Å of Si, with no vacuum. The cell is a coherent (001) superlattice of 17 Å of Si₀.₅Ge₀.₅ and 16 Å of Si, with Si's r²SCAN lattice constant in the plane (a = 5.444 Å). The Si₀.₅Ge₀.₅ is compressed by 1.9%. The alloy is quasi-random, with nearly its mean composition in each plane, and its band edges are those of a small cell that was chosen to match larger random ones'. It was built from the ideal lattices, and r²SCAN relaxed its atoms and, with the alloy ordered, its period.", "method": "XPS binding energies by ΔSCF in VASP 6.6.1, with plane waves to 420 eV and PAW potentials, in the screened hybrid HSE06, the meta-GGA r²SCAN and the GGA PBEsol, each self-consistent. A binding energy is the total energy with one core electron taken from one atom, less the ground state's, with the atoms held. The valence electrons relax about the hole. The hole is spherical and has no spin, and the other core electrons are frozen, so there are no multiplets, spin–orbit splittings, satellites or widths. The structures were relaxed beforehand in our DFT code's HSE06. The runs have the one k-point (¼, ¼, ¼). The electron leaves the cell, and the hole's periodic images are removed by this study's own solution of Komsa and Pasquarello's model, with the layers' calculated optical permittivities. That leaves a lone hole at its nearest interface, with the thick layer on each side going on for ever, and with any layer of under 8.5 Å between them as it is. No layer has free carriers. The defect has the lowest form that a search found near its site, from starts that were built by rule or proposed by learned potentials. It's named as it was built, and its bonds show what it became. Only a few of the added and near atoms have a hole. Most near ones were picked for a bond to an added atom or for the largest change of their potential in our DFT code, so they aren't typical. Each charge has the spin that a search for lower electronic states found in our DFT code, and keeps it with the hole. Of the charges that stayed at the defect, those given are up to three that HSE06 has lowest as the Fermi level crosses the gap of Si₀.₅Ge₀.₅, with the one at its top, and the neutral one of a bare O vacancy. None under −4 was tried, and those over +4 only for some impurities and added protons. The defect's own images are removed by that model too, with static permittivities, and its cell is lined up with the clean stack at the far atoms. The PAW files are Ge_d_GW, H and Si_GW. VASP's warning from BRMIX comes once, as a charged cell's run starts from neutral atoms' densities, and is harmless there. Where mixing didn't settle, a run went on by direct minimisation, and any error from FEXCP is that first try's.", "known_errors": "Against measurements, this study's HSE06 values (r²SCAN's at metals) were off on average by 0.32 eV (28.4%) in 55 shifts of atoms at interfaces or defects (with the right sign in 50 of the 51 of 0.3 eV or more), 0.33 eV (12.1%) in 16 shifts between layers (with the right sign in 16 of the 16 of 0.3 eV or more) and 0.42 eV (42% of a typical shift of 1 eV) in 38 lines counted from another element's or from a metal's Fermi level. Our marks are 25% with nine right signs in ten for each of the first two groups, and 0.5 eV for the third. By those, the first misses. Without GeO₂'s values, whose miss led us to change Ge's PAW file, the first group was 0.29 eV (26.6%) off, and the first misses. 49 more measured values have no calculated one. A measured peak's assignment to a bonding is itself often inferred, and some were measured on another shell, as Ga's and Ge's 3d. Of the shifts in the first two groups, Si's 36 were 0.20 eV (10.8%) off; Ge's 5 were 0.70 eV (39%) off, too small. As a test of the frozen core, HSE06's shifts between gas molecules were set against all-electron ΔSCF in PySCF: Si 2p was, on average over 5 shifts, 0.26 eV (12%) too large; Ge 2p was, on average over 4 shifts, 0.04 eV (1%) too large. In r²SCAN, a cell of twice the area moved six shifts in three clean stacks by up to 0.04 eV (4% of a shift of 1 eV), and a 4 × 4 mesh of k-points by up to 0.01. A shift between two layers includes this model's interface dipole. Its error can only be judged from the band offsets, which have the functional's own error too. In our DFT code's HSE06 its barrier for holes from Si₀.₅Ge₀.₅ into Si, as a mean over its interfaces, is 0.15 eV (42%) over one laboratory's measurement. Over this study's defects the size checks average 0.02, 0.03 and 0.07 eV at charges 0, ±1 and ±2 (about 9, 3 and 6% of the initial-state changes), though far-reaching forms have none. At ±3 and ±4, where few have one, the correction for the defect's images averages 0.4 eV (25%). No higher charge has one, so those are the least sure. ", "notes": ["No value is given where the hole pulls an empty level under the filled ones, and draws electrons into it, which sudden photoemission need not do. That is so in r²SCAN and PBEsol for Si125 in charge +1 and Ge116 in charge +1."], "conventions": "A shift is positive where the binding energy is higher, and counts from a layer's mean line in the clean stack: Si 2p and Ge 2p from that of the Si₀.₅Ge₀.₅. A mean line is that of the layer's regular inner atoms, with their mean initial state and the mean screening of up to three of them. A shift's initial-state part is that of the core's Kohn–Sham level in the ground state, and its final-state part is the rest, which comes from how the hole is screened. Each binding energy is calculated as a difference from the same line in a gas, and put on an absolute scale by the measured Si 2p at 107.3 eV in SiH₄ (as given in Ozaki, arXiv:1607.05544, 2016). A shift uses no measured value. The valence edge of Si₀.₅Ge₀.₅ is its bulk's, at the layer's middle in the clean stack, in each functional's own bands, and a crystal's includes spin–orbit coupling. Its distance from this cell's last filled level is our DFT code's, with r²SCAN's for PBEsol. A measurement from the Fermi level is higher by that level's height over the edge. An IAO charge is an atom's charge in our DFT code's intrinsic atomic orbitals, in HSE06, without the hole. Atoms keep their numbers in the clean stack. A depth counts from the plane that divides two layers, which an interface's own atoms can lie on either side of. Interface 1 is the (001) interface of Si₀.₅Ge₀.₅ under Si. Interface 2 is the (001) interface of Si under Si₀.₅Ge₀.₅. Added atoms follow the last. A change is an atom's binding energy with the defect, less its own in the clean stack. Places in Å count from the defect's centre, with z across the layers. A size check is what a cell of twice the area, relaxed again, would add to a line's initial-state part, going by the potential at that atom in our DFT code's HSE06. The values don't include it.", "mean_lines_of_the_clean_stack": [{"line": "Si 2p", "layer": "Si₀.₅Ge₀.₅", "inner_atoms": 40, "of_which_a_hole_counts_in_the_mean": 1, "shift_eV": "the zero", "Si 2p binding energy from the valence edge of Si₀.₅Ge₀.₅, eV": {"HSE06": 99.62, "r²SCAN": 99.75, "PBEsol": 100.04}, "standard_deviation_of_their_initial_state_shifts_in_PBEsol_eV": 0.05, "slope_of_the_layer's_initial_state_shifts_along_z_in_PBEsol_eV_per_nm": 0.0, "part of the line that is screening by the other layers, in the continuum model, eV": 0.0}, {"line": "Ge 2p", "layer": "Si₀.₅Ge₀.₅", "inner_atoms": 40, "of_which_a_hole_counts_in_the_mean": 1, "shift_eV": "the zero", "Ge 2p binding energy from the valence edge of Si₀.₅Ge₀.₅, less that of gaseous GeH₄ from the vacuum, eV": {"HSE06": -7.73, "r²SCAN": -7.6, "PBEsol": -7.36}, "standard_deviation_of_their_initial_state_shifts_in_PBEsol_eV": 0.02, "slope_of_the_layer's_initial_state_shifts_along_z_in_PBEsol_eV_per_nm": 0.0, "part of the line that is screening by the other layers, in the continuum model, eV": 0.0}, {"line": "Si 2p", "layer": "Si", "inner_atoms": 80, "of_which_a_hole_counts_in_the_mean": 1, "shift_eV": {"HSE06": 0.0, "r²SCAN": 0.0, "PBEsol": 0.0}, "Si 2p binding energy from the valence edge of Si₀.₅Ge₀.₅, eV": {"HSE06": 99.62, "r²SCAN": 99.74, "PBEsol": 100.04}, "standard_deviation_of_their_initial_state_shifts_in_PBEsol_eV": 0.01, "slope_of_the_layer's_initial_state_shifts_along_z_in_PBEsol_eV_per_nm": 0.0, "part of the line that is screening by the other layers, in the continuum model, eV": 0.0}], "the_same_atoms_in_the_clean_stack": [{"atom": "Si125", "place": "0.7 Å into the Si from interface 1", "bonds_angstrom": {"Si115": 2.348, "Si131": 2.351, "Si140": 2.359, "Ge116": 2.388}, "iao_charge": 0.02, "Si 2p shift, eV": {"HSE06": 0.01, "r²SCAN": 0.0, "PBEsol": 0.0}, "parts_of_PBEsol's_shift_eV": {"initial_state": -0.03, "final_state": 0.03}}, {"atom": "Si115", "place": "0.7 Å into the Si₀.₅Ge₀.₅ from interface 1", "bonds_angstrom": {"Si125": 2.348, "Si128": 2.35, "Si108": 2.351, "Ge105": 2.38}, "iao_charge": 0.02, "Si 2p shift, eV": {"HSE06": -0.02, "r²SCAN": -0.02, "PBEsol": -0.02}, "parts_of_PBEsol's_shift_eV": {"initial_state": -0.06, "final_state": 0.04}}, {"atom": "Ge116", "place": "0.7 Å into the Si₀.₅Ge₀.₅ from interface 1", "bonds_angstrom": {"Si126": 2.384, "Si125": 2.388, "Ge110": 2.427, "Ge101": 2.428}, "iao_charge": -0.04, "Ge 2p shift, eV": {"HSE06": 0.02, "r²SCAN": 0.02, "PBEsol": 0.02}, "parts_of_PBEsol's_shift_eV": {"initial_state": 0.01, "final_state": 0.01}}], "with_the_defect": [{"charge": "+1", "net_spin_moment_mu_B": 0, "Fermi levels at which our DFT code's HSE06 has it lowest of the charges that stayed at the defect, in eV over the valence edge of Si₀.₅Ge₀.₅ where that layer comes nearest, in a gap of 0.73 eV": [0.0, 0.22], "place": "at interface 1", "new_bonds_angstrom": {"Ge116–H241": 1.67, "Si125–H241": 1.56}, "broken_bonds_angstrom": {"Ge116–Si125": 3.22}, "atoms_with_a_hole": [{"atom": "Si125", "which": "bonded to the added H", "place": "0.9 Å into the Si from interface 1", "bonds_angstrom": {"H241": 1.556, "Si115": 2.333, "Si131": 2.335, "Si140": 2.343}, "iao_charge": 0.21, "Si 2p shift, eV": {"HSE06": 0.85}, "change_eV": {"HSE06": 0.85}, "size_check_eV": 0.0}, {"atom": "Si115", "which": "3.0 Å from the defect's centre", "place": "0.7 Å into the Si₀.₅Ge₀.₅ from interface 1", "bonds_angstrom": {"Si125": 2.333, "Si128": 2.346, "Si108": 2.351, "Ge105": 2.381}, "iao_charge": 0.01, "Si 2p shift, eV": {"HSE06": 0.33, "r²SCAN": 0.3, "PBEsol": 0.26}, "parts_of_PBEsol's_shift_eV": {"initial_state": 0.23, "final_state": 0.03}, "change_eV": {"HSE06": 0.34, "r²SCAN": 0.32, "PBEsol": 0.28}, "parts_of_PBEsol's_change_eV": {"initial_state": 0.29, "final_state": -0.01}, "size_check_eV": 0.0}, {"atom": "Ge116", "which": "bonded to the added H", "place": "0.9 Å into the Si₀.₅Ge₀.₅ from interface 1", "bonds_angstrom": {"H241": 1.673, "Si126": 2.367, "Ge110": 2.406, "Ge101": 2.414}, "iao_charge": 0.19, "Ge 2p shift, eV": {"HSE06": 1.01}, "change_eV": {"HSE06": 0.99}, "size_check_eV": 0.0}], "near_atoms_angstrom": {"H241": [0.0, 0.0, 0.0], "Si125": [-1.15, -0.52, 0.91], "Ge116": [1.36, 0.28, -0.94], "Si131": [-1.51, 1.44, 2.14], "Si115": [-2.76, -1.02, -0.69], "Ge101": [0.38, 2.09, -2.2], "Si126": [2.92, 0.81, 0.76], "Si140": [-0.25, -2.31, 2.12], "Ge110": [1.65, -1.79, -2.14], "Si129": [-2.08, 3.22, 0.72], "Ge111": [-0.23, 3.86, -0.65], "Si108": [-3.27, 0.78, -2.1], "Si141": [0.37, 2.0, 3.44], "Si136": [2.2, 2.62, 2.08], "Si91": [-1.47, 1.36, -3.49], "Ge105": [-2.09, -2.85, -2.06], "Si150": [1.58, -1.64, 3.44]}, "PBEsol's initial-state changes of the near atoms' lines, with no hole, eV": {"Si125 2p": 0.68, "Ge116 2p": 0.83, "Si131 2p": 0.29, "Si115 2p": 0.29, "Ge101 2p": 0.34, "Si126 2p": 0.34, "Si140 2p": 0.3, "Ge110 2p": 0.35, "Si129 2p": 0.24, "Ge111 2p": 0.25, "Si108 2p": 0.25, "Si141 2p": 0.25, "Si136 2p": 0.26, "Si91 2p": 0.26, "Ge105 2p": 0.24, "Si150 2p": 0.25}}, {"charge": "−1", "net_spin_moment_mu_B": 0, "Fermi levels at which our DFT code's HSE06 has it lowest of the charges that stayed at the defect, in eV over the valence edge of Si₀.₅Ge₀.₅ where that layer comes nearest, in a gap of 0.73 eV": [0.22, 0.73], "place": "0.5 Å into the Si from interface 1", "new_bonds_angstrom": {"Si115–H241": 1.64}, "atoms_with_a_hole": [{"atom": "Si125", "which": "2.6 Å from the defect's centre", "place": "0.7 Å into the Si from interface 1", "bonds_angstrom": {"Si115": 2.327, "Si140": 2.341, "Si131": 2.343, "Ge116": 2.377}, "iao_charge": 0.01, "Si 2p shift, eV": {"HSE06": -0.5, "r²SCAN": -0.48, "PBEsol": -0.41}, "parts_of_PBEsol's_shift_eV": {"initial_state": -0.42, "final_state": 0.01}, "change_eV": {"HSE06": -0.51, "r²SCAN": -0.49, "PBEsol": -0.41}, "parts_of_PBEsol's_change_eV": {"initial_state": -0.39, "final_state": -0.02}, "size_check_eV": -0.01}, {"atom": "Si115", "which": "bonded to the added H", "place": "0.4 Å into the Si₀.₅Ge₀.₅ from interface 1", "bonds_angstrom": {"H241": 1.637, "Si125": 2.327, "Si128": 2.329, "Si108": 2.342, "Ge105": 2.564}, "iao_charge": 0.09, "Si 2p shift, eV": {"HSE06": -0.46, "r²SCAN": -0.46, "PBEsol": -0.42}, "parts_of_PBEsol's_shift_eV": {"initial_state": -0.49, "final_state": 0.07}, "change_eV": {"HSE06": -0.44, "r²SCAN": -0.44, "PBEsol": -0.4}, "parts_of_PBEsol's_change_eV": {"initial_state": -0.44, "final_state": 0.04}, "size_check_eV": -0.01}, {"atom": "Ge116", "which": "4.4 Å from the defect's centre", "place": "0.7 Å into the Si₀.₅Ge₀.₅ from interface 1", "bonds_angstrom": {"Si125": 2.377, "Si126": 2.38, "Ge110": 2.424, "Ge101": 2.436}, "iao_charge": -0.04, "Ge 2p shift, eV": {"HSE06": -0.22, "r²SCAN": -0.2, "PBEsol": -0.17}, "parts_of_PBEsol's_shift_eV": {"initial_state": -0.17, "final_state": 0.0}, "change_eV": {"HSE06": -0.24, "r²SCAN": -0.22, "PBEsol": -0.19}, "parts_of_PBEsol's_change_eV": {"initial_state": -0.18, "final_state": -0.01}, "size_check_eV": -0.01}], "near_atoms_angstrom": {"H241": [0.0, 0.0, 0.0], "Si115": [0.43, -1.26, -0.95], "Si138": [-1.89, -0.42, 1.53], "Si131": [1.77, 0.8, 1.53], "Ge119": [-0.69, 2.05, -1.26], "Si128": [-1.31, -2.28, 0.22], "Si125": [2.42, -1.03, 0.22], "Si108": [-0.07, 0.24, -2.69], "Si129": [1.15, 2.62, 0.18], "Si123": [-2.5, 1.4, 0.17], "Si148": [-0.06, 0.19, 2.88], "Ge105": [1.08, -3.23, -2.46], "Ge118": [-3.11, -2.89, -1.2], "Ge116": [4.24, -0.43, -1.2], "Si140": [3.01, -2.87, 1.54], "Si135": [-0.67, -4.11, 1.54], "Si91": [1.75, 0.79, -4.03]}, "PBEsol's initial-state changes of the near atoms' lines, with no hole, eV": {"Si115 2p": -0.44, "Si138 2p": -0.26, "Si131 2p": -0.27, "Ge119 2p": -0.3, "Si128 2p": -0.38, "Si125 2p": -0.39, "Si108 2p": -0.39, "Si129 2p": -0.21, "Si123 2p": -0.21, "Si148 2p": -0.21, "Ge105 2p": -0.52, "Ge118 2p": -0.19, "Ge116 2p": -0.18, "Si140 2p": -0.22, "Si135 2p": -0.21, "Si91 2p": -0.21}}], "agreement_of_the_functionals_on_the_changes": {"margin": 0.1, "all methods": {"on_each_atom's_sign": {"agree": 4, "disagree": 0}, "on_each_pair's_order": {"agree": 5, "disagree": 0, "too_close_to_tell": 1}}, "r²SCAN against HSE06": {"on_each_atom's_sign": {"agree": 4, "disagree": 0}, "on_each_pair's_order": {"agree": 5, "disagree": 0, "too_close_to_tell": 1}, "mean_difference": 0.005, "mean_absolute_difference_as_percent_of_the_mean_size": 3.9, "mean_absolute_difference_in_changes_between_atoms_as_percent_of_their_mean_size": 5.1}, "PBEsol against HSE06": {"on_each_atom's_sign": {"agree": 4, "disagree": 0}, "on_each_pair's_order": {"agree": 5, "disagree": 0, "too_close_to_tell": 1}, "mean_difference": 0.0325, "mean_absolute_difference_as_percent_of_the_mean_size": 16.3, "mean_absolute_difference_in_changes_between_atoms_as_percent_of_their_mean_size": 17.8}}, "median minutes for one hole on 32 CPUs, with each functional starting from the last one's orbitals": {"PBEsol": 5.8, "r²SCAN": 9.3, "HSE06": 50.5}, "run_times": ["single points of the ground state in VASP, in PBEsol, then r²SCAN, then HSE06, 3 runs (240 to 241 atoms): 3,463 to 4,614 s each on 32 vCPUs (AMD EPYC).", "single points with a core hole in VASP, in PBEsol, then r²SCAN, then HSE06, 12 runs (240 to 241 atoms): 2,484 to 5,378 s each on 32 vCPUs (AMD EPYC, Intel Xeon)."]}